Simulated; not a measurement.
{"formula": "C6H16BrN", "space_group": "P2_1", "property": "Bader charges", "method": {"name": "r²SCAN+rVV10, with Bader's analysis of the density", "program": "our DFT code", "known_error": "In our tests on over 100 crystals, our DFT code's and VASP's mean charges of an element differed by 0.01 e in the median, and by about 0.3 e at most, in perchlorates, where our DFT code's match a calculation with all the electrons."}, "notes": ["Sites are numbered by element in the order of the structure's list, and are given only where an element's atoms differ by 0.05 e or more.", "A Bader charge is not an oxidation state: in a salt it's usually smaller, and in an alloy it also counts how the atoms share the space.", "Our own script averages the atoms' charges, and gives any maximum of the density on a bond between two like atoms of a non-metal or metalloid to those atoms.", "The remaining notes are on the crystal's structure and ground state.", "In a crystal of molecules, the gap in r²SCAN+rVV10 was typically 35 to 45% narrower than by G₀W₀ in our tests."], "structure": {"cell": {"a": 7.638, "b": 7.928, "c": 7.741, "beta": 116.28}, "sites": [["C", "2a", 0.0908, 0, 0.3418], ["C", "2a", 0.1093, 0.4412, 0.8043], ["C", "2a", 0.2607, 0.4559, 0.7284], ["C", "2a", 0.364, 0.5191, 0.147], ["C", "2a", 0.3845, 0.639, 0.3077], ["C", "2a", 0.3878, 0.3366, 0.2114], ["H", "2a", 0.0825, 0.1289, 0.388], ["H", "2a", 0.0615, 0.527, 0.0326], ["H", "2a", 0.1013, 0.3111, 0.8471], ["H", "2a", 0.1422, 0.9196, 0.4691], ["H", "2a", 0.1564, 0.6739, 0.9422], ["H", "2a", 0.1954, 0.9963, 0.2811], ["H", "2a", 0.2095, 0.3859, 0.5934], ["H", "2a", 0.2785, 0.5878, 0.6982], ["H", "2a", 0.2769, 0.6096, 0.3607], ["H", "2a", 0.2751, 0.3023, 0.2559], ["H", "2a", 0.3806, 0.2488, 0.1], ["H", "2a", 0.3652, 0.7698, 0.2587], ["H", "2a", 0.4029, 0.4062, 0.8288], ["H", "2a", 0.4709, 0.5509, 0.0942], ["H", "2a", 0.4698, 0.8223, 0.6652], ["H", "2a", 0.4699, 0.1259, 0.5734], ["N", "2a", 0.1658, 0.5473, 0.9822], ["Br", "2a", 0.1554, 0.9467, 0.8577]], "relaxed_in": "r²SCAN+rVV10", "starting_structure": "a measured one from the Crystallography Open Database"}, "values": {"mean_charges_e": {"C": 0.08, "H": 0.09, "N": -1.1, "Br": -0.74}, "charges_of_unlike_sites_e": {"C1": -0.04, "C2": 0.3, "C3": -0.03, "C4": 0.3, "C5": -0.03, "C6": -0.03, "H1": 0.02, "H2": 0.46, "H3": 0.06, "H4": 0.05, "H5": 0.46, "H6": 0.02, "H7": 0.03, "H8": 0.02, "H9": 0.03, "H10": 0.02, "H11": 0.04, "H12": 0.03, "H13": 0.03, "H14": 0.06, "H15": 0.02, "H16": 0.03}, "mean_basin_volumes_Å3": {"C": 8.9, "H": 6.3, "N": 10.2, "Br": 42.4}}, "ground_state": {"method": "r²SCAN+rVV10", "program": "our DFT code", "energy_above_hull_meV_per_atom": 50, "magnetic_order": "none"}, "notes_on_the_results": {"notes": ["The remaining notes are on the crystal's structure and ground state.", "Its volume ends 6% smaller than in the measured structure from which it began. The calculation leaves out thermal and zero-point expansion."]}, "run_times": {"this_property": ["Our DFT code, r²SCAN+rVV10 single point with Bader charges (48 atoms, 90 k-points): 24 s on 16 vCPUs (AMD EPYC)."]}}